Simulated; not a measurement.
{"formula": "KCo2S2", "space_group": "I4/mmm", "property": "plasma frequency and Fermi velocity", "method": {"name": "r²SCAN", "program": "The DFT code and BoltzTraP2 26.3.1", "known_error": "In our tests on 28 metals, its plasma frequencies missed the measured ones by 13% in the median and were mostly too high, most of all in the magnets Fe and FeSn, at 1.7 and 2.6 times the measured."}, "notes": ["BoltzTraP2 interpolated the bands from 1805 irreducible k-points. The sums over the Fermi surface are at 300 K, without spin–orbit coupling. The plasma frequency is Drude's, unscreened. All electrons are taken to have one mean free path λ, which isn't calculated. Correlations that make electrons heavier are left out.", "These are the figures of the magnetic order that is given, and can change much with that order.", "The remaining notes are on the crystal's structure and ground state.", "r²SCAN can give a metal moments that are too large, or that the real one lacks, and can choose the wrong order.", "r²SCAN puts the magnetic metals Cr, Fe and Co too low in energy beside many of their compounds, so this crystal's energy above the hull may be too high."], "caution": "Some of these results are doubtful; see the notes after them.", "values": {"plasma_frequency_eV": 2.07, "rms_fermi_velocity_1e5_m_per_s": 2.9, "resistivity_times_mean_free_path_1e-16_ohm_m2": 35.7, "lowest_plasma_frequency_eV": 0.08, "highest_plasma_frequency_eV": 2.54, "resistivity_times_mean_free_path_along_best_axis_1e-16_ohm_m2": 23.8, "resistivity_times_mean_free_path_along_worst_axis_1e-16_ohm_m2": null}, "structure": {"cell": {"a": 3.668, "c": 13.709}, "sites": [["K", "2a", 0, 0, 0], ["Co", "4d", 0, 0.5, 0.25], ["S", "4e", 0, 0, 0.3549]], "relaxed_in": "r²SCAN", "starting_structure": "a calculated one from the Materials Project"}, "ground_state": {"method": "r²SCAN", "program": "dft", "energy_above_hull_meV_per_atom": 17, "magnetic_order": "antiferromagnetic", "kind_of_order_is_decided_in_this_method": false}, "notes_on_the_results": {"notes": ["The plasma frequency is 2.54 eV in the ab plane and 0.08 along c, with a root mean square of 2.07. On their own k-mesh, these sums have 0.36 states per eV and atom at the Fermi level.", "The resistivity times λ is 23.8 × 10⁻¹⁶ Ω m² in the ab plane and 12000 along c, with a harmonic mean of 35.7. A product of over 999 isn't given as a value, since it is only rough, and the k-mesh's noise can make it far too low.", "A plasma frequency under 0.2 eV may be mostly the k-mesh's noise.", "The remaining notes are on the crystal's structure and ground state.", "The magnetic order is undecided, since the lowest states are too close to rank with confidence.", "The Co ions lie on a symmetry axis and, by a rough count from the net moment, may have their d level partly filled, and no run started from a Jahn–Teller distortion that alternates from ion to ion. So r²SCAN could have missed a gap that needs such a distortion, or an order of the orbitals or charges."]}, "run_times": {"this_property": ["r²SCAN single point with band energies, 11 runs (10 atoms, 576 k-points, spin-polarised): from 11 s (bands at 56 k-points) to 35 s (bands at 728 k-points) on 16 vCPUs (AMD EPYC), summing to 4.5 min.", "BoltzTraP2, band interpolation and Boltzmann transport, 5 runs (10 atoms, 10 bands): from 4 s (300 irreducible k-points) to 32 s (1,805 irreducible k-points) on 4 vCPUs (Intel Xeon), summing to 55 s.", "Together these used 76 vCPU-minutes."]}}